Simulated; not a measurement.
{"formula": "RbPuO3", "space_group": "Pm-3m", "property": "altermagnetism and spin splitting", "method": {"name": "r²SCAN+U (U = 1 eV on Pu)", "program": "dft", "known_error": "Its classing of a given order agreed with a second analysis for all 137 antiferromagnets in our tests, so it is as sure as the calculated order and structure."}, "notes": ["In the calculated order, spins are opposed in all of the Pu–Pu pairs at 4.30 Å and in none at 6.08 Å. The real crystal's pattern can be another.", "The values leave out spin–orbit coupling.", "The remaining notes are on the crystal's structure and ground state.", "The moments on plutonium are the spins alone, without the orbital moment, which opposes the spin and is usually as large or larger. The real moments on plutonium, and their order, may be quite different, or they may vanish.", "With spin–orbit coupling a gap in r²SCAN+U is usually too narrow, so it needn't be nearer the real one than the gap without.", "r²SCAN+U can choose the wrong magnetic order, or give one to a crystal that really has none."], "values": {"is_altermagnet": false, "largest_spin_moment_within_a_sphere_μB": 2.81}, "structure": {"cell": {"a": 4.297}, "sites": [["Rb", "1a", 0, 0, 0], ["Pu", "1b", 0.5, 0.5, 0.5], ["O", "3c", 0, 0.5, 0.5]], "relaxed_in": "r²SCAN+U (U = 1 eV on Pu)", "starting_structure": "a calculated one from the Materials Project"}, "ground_state": {"method": "r²SCAN+U", "program": "dft", "energy_above_hull_meV_per_atom": 45, "magnetic_order": "antiferromagnetic"}, "notes_on_the_results": {"notes": ["It isn't an altermagnet, since a translation takes one spin's atoms to the other's, which makes the two spins' bands the same at every k-point. None of the orders that were searched is one."]}}